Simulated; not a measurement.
{"formula": "BaCa2VF8", "space_group": "P2/m", "property": "Bader charges", "method": {"name": "r²SCAN+U (U = 1 eV on V), with Bader's analysis of the density", "program": "our DFT code", "known_error": "In our tests on over 100 crystals, our DFT code's and VASP's mean charges of an element differed by 0.01 e in the median, and by about 0.3 e at most, in perchlorates, where our DFT code's match a calculation with all the electrons."}, "notes": ["A Bader charge is not an oxidation state: in a salt it's usually smaller, and in an alloy it also counts how the atoms share the space.", "Our own script averages the atoms' charges, and gives any maximum of the density on a bond between two like atoms of a non-metal or metalloid to those atoms.", "The remaining notes are on the crystal's structure and ground state.", "In our tests on five chlorides and bromides, the gap in r²SCAN with a U was up to 1.5 eV too narrow. We have tested no fluoride, whose gap may be several eV too narrow.", "r²SCAN+U can choose the wrong magnetic order, or give one to a crystal that really has none."], "caution": "The crystal's structure or ground state is in some doubt; see the notes after the results.", "structure": {"cell": {"a": 4.169, "b": 7.606, "c": 5.529, "beta": 94.06}, "sites": [["Ba", "1a", 0, 0, 0], ["Ca", "2l", 0.5, 0.269, 0.5], ["V", "1b", 0, 0.5, 0], ["F", "2m", 0.5118, 0, 0.2765], ["F", "2n", 0.4245, 0.5, 0.2393], ["F", "4o", 0.0496, 0.2866, 0.745]], "relaxed_in": "r²SCAN+U (U = 1 eV on V)", "starting_structure": "a calculated one from the Alexandria database"}, "values": {"mean_charges_e": {"Ba": 1.7, "Ca": 1.7, "V": 1.64, "F": -0.84}, "mean_basin_volumes_Å3": {"Ba": 22.6, "Ca": 11.9, "V": 11.2, "F": 14.6}}, "ground_state": {"method": "r²SCAN+U", "program": "our DFT code", "energy_above_hull_meV_per_atom": 100, "magnetic_order": "ferromagnetic", "kind_of_order_is_decided_in_this_method": false}, "notes_on_the_results": {"notes": ["The remaining notes are on the crystal's structure and ground state.", "The magnetic order is undecided, since the lowest states are too close to rank with confidence.", "The gap depends on the order: in r²SCAN+U and on the same k-points, another state, with opposed spins and no net moment, has a gap that is 0.06 eV wider."]}, "run_times": {"this_property": ["Our DFT code, r²SCAN+U single point with Bader charges (12 atoms, 216 k-points, spin-polarised): 26 s on 16 vCPUs (AMD EPYC)."]}}